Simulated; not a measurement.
{"formula": "PbTaF7", "space_group": "P2_1/m", "property": "Bader charges", "method": {"name": "r²SCAN, with Bader's analysis of the density", "program": "our DFT code", "known_error": "In our tests on over 100 crystals, our DFT code's and VASP's mean charges of an element differed by 0.01 e in the median, and by about 0.3 e at most, in perchlorates, where our DFT code's match a calculation with all the electrons."}, "notes": ["Sites are numbered by element in the order of the structure's list, and are given only where an element's atoms differ by 0.05 e or more.", "A Bader charge is not an oxidation state: in a salt it's usually smaller, and in an alloy it also counts how the atoms share the space.", "Our own script averages the atoms' charges, and gives any maximum of the density on a bond between two like atoms of a non-metal or metalloid to those atoms.", "The values leave out spin–orbit coupling.", "The remaining notes are on the crystal's structure and ground state.", "The gap of a halide in r²SCAN is typically 25 to 35% too narrow, by our tests.", "With spin–orbit coupling a gap in r²SCAN is usually too narrow, so it needn't be nearer the real one than the gap without."], "structure": {"cell": {"a": 4.9, "b": 7.32, "c": 6.79, "beta": 93.92}, "sites": [["Pb", "2e", 0.0147, 0.25, 0.3187], ["Ta", "2e", 0.4639, 0.25, 0.7841], ["F", "2e", 0.1614, 0.25, 0.9488], ["F", "2e", 0.5937, 0.25, 0.5118], ["F", "2e", 0.6381, 0.25, 0.0543], ["F", "4f", 0.1969, 0.0774, 0.6403], ["F", "4f", 0.3264, 0.5303, 0.2097]], "relaxed_in": "r²SCAN", "starting_structure": "a calculated one from the Materials Project"}, "values": {"mean_charges_e": {"Pb": 1.72, "Ta": 3.29, "F": -0.72}, "charges_of_unlike_sites_e": {"F1": -0.69, "F2": -0.73, "F3": -0.72, "F4": -0.74, "F5": -0.69}, "mean_basin_volumes_Å3": {"Pb": 20.0, "Ta": 8.6, "F": 13.3}}, "ground_state": {"method": "r²SCAN", "program": "our DFT code", "energy_above_hull_meV_per_atom": 0, "magnetic_order": "none"}, "run_times": {"this_property": ["Our DFT code, r²SCAN single point with Bader charges (18 atoms, 168 k-points): 10 s on 16 vCPUs (AMD EPYC)."]}}